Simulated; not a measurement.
{"formula": "Ba3CaPdO6", "space_group": "R-3c", "property": "surface energy and band edges", "of": {"face": "(1 0 -1 1)", "terminations": ["O, with BaCa at 0.18 Å beneath it as cut", "Ba, with O at 0.18 Å beneath it as cut"]}, "method": {"name": "r²SCAN on a slab, with HSE06 for the band edges that are marked so", "program": "dft", "known_error": "In our tests on ten faces, ionisation energies were on average 0.4 eV off in HSE06 and 0.8 in r²SCAN, and up to 1.1 and 1.7 too low (MgO), and seven faces' affinities 0.3 and 0.4 eV off on average, and up to 0.9 and 1.2; the surface energy is untested."}, "notes": ["The band edges are the crystal's own, and leave out the face's states in the gap, which either side may hold.", "The cut breaks 19.9 Ba–O (2.69 to 2.87 Å), 4.0 Ca–O (2.35 Å) and 2.0 Pd–O (2.06 Å) bonds per nm², for the two new faces together.", "The slab's two sides differ, so its energy and stress are their means, and any pair of numbers is in the order of the terminations.", "The slab is bare and stoichiometric. A learned potential (PET-OMat) chose its cut and starting positions, from which r²SCAN relaxed it, with its middle held. A reconstruction may have been missed.", "The remaining notes are on the crystal's structure and ground state.", "In our tests on compounds of Rh, Ir, Pd, Pt or Au with oxygen or a halogen, the gap in r²SCAN was typically 30 to 50% narrower than HSE06's, which may itself be too wide."], "structure": {"cell": {"a": 10.237, "c": 11.727}, "sites": [["Ba", "18e", 0.3635, 0, 0.25], ["Ca", "6a", 0, 0, 0.25], ["Pd", "6b", 0, 0, 0], ["O", "36f", 0.0181, 0.1684, 0.3935]], "relaxed_in": "r²SCAN", "starting_structure": "a guess, made by putting other elements into another crystal's structure, and relaxing or resizing it with learned potentials", "slab": {"atoms": 66, "thickness_A": 21.2, "surface_cell": {"a": 7.09, "b": 7.09, "gamma": 92.5}}}, "values": {"mean_surface_energy_J_per_m2": 1.13, "ionisation_energy_eV": [3.56, 4.06], "electron_affinity_eV": [1.37, 1.87], "ionisation_energy_hse06_eV": [4.39, 4.93], "electron_affinity_hse06_eV": [0.89, 1.43], "filled_surface_states_above_valence_top_eV": 0.44, "empty_surface_states_below_conduction_bottom_eV": 0.92, "mean_tensile_surface_stress_averaged_over_directions_N_per_m": 0.5, "outer_atoms_move_out_from_slab_middle_A": [{"O": -0.06}, {"Ba": -0.2}]}, "ground_state": {"method": "r²SCAN", "program": "dft", "energy_above_hull_meV_per_atom": 0, "magnetic_order": "none"}, "run_times": {"this_property": ["The learned potential PET-OMat, first guess at the structure, which DFT may not use (22 atoms): 10 s on 4 vCPUs (AMD EPYC).", "The learned potential PET-OMat, screening and relaxations of candidate slabs, 3 runs (at most 128 atoms): from 70 s (1 face) to 3.4 min (12 faces) on 16 vCPUs, summing to 6.6 min.", "r²SCAN relaxation in a fixed cell, 6 runs (cell with vacuum): from 22 s (44 atoms, 6 k-points, 5 steps) to 3.0 min (110 atoms, 9 k-points, 6 steps) on 16 vCPUs (AMD EPYC), summing to 6.8 min.", "r²SCAN single point, 10 runs (cell with vacuum): from 14 s (44 atoms, 9 k-points) to 1.8 min (110 atoms, 9 k-points) on 16 vCPUs (AMD EPYC), summing to 7.5 min.", "r²SCAN single point, 6 runs: from 20 s (22 atoms, 54 k-points) to 57 s (44 atoms, 4 k-points, cell with vacuum) on 4 vCPUs, summing to 3.3 min.", "r²SCAN single point with band energies, 3 runs (cell with vacuum): from 35 s (66 atoms, 9 k-points, bands at 17 k-points) to 4.1 min (110 atoms, 9 k-points, bands at 14 k-points) on 16 vCPUs (AMD EPYC), summing to 6.5 min.", "r²SCAN single point with band energies, 2 runs (22 atoms, bands at 1 k-point): 15 s (3×3×3 k-mesh) and 23 s (32 k-points) on 4 vCPUs (Intel Xeon).", "HSE06 single point with band energies (22 atoms, 32 k-points, bands at 1 k-point): 30 s on 16 vCPUs (AMD EPYC).", "HSE06 single point, 3 runs (cell with vacuum): from 83 s (44 atoms, 4 k-points) to 1.8 min (66 atoms, 4 k-points) on 16 vCPUs, summing to 4.9 min.", "Together these used 9.0 vCPU-hours.", "These runs were for 3 cuts of its faces together."]}}